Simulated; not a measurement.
{"formula": "RbK(BH4)2", "space_group": "R-3m", "property": "lattice thermal conductivity", "of": {"temperature_K": 600}, "method": {"name": "the phonons' Boltzmann equation with three-phonon, four-phonon and isotope scattering, and wave-like tunnelling between branches, on forces from r²SCAN", "program": "The DFT code, phono3py 4.13 and FourPhonon 1.3, with our own scripts for the force constants", "known_error": "In our tests near 300 K, some in PBEsol, crystals that were too anharmonic for this method or had imaginary modes came out at 0.3 to 4 times the measured value."}, "notes": ["Rb and K are ordered here on sites with like surroundings, over which a real sample may mix them at random. The conductivity is the ordered model's. Scattering by disorder is left out, so the disordered alloy's may be several times lower, above all where it mixes unlike masses.", "Wavevectors q are in the reciprocal axes of the conventional cell.", "The remaining notes are on the crystal's structure and ground state.", "The gap in r²SCAN is typically 20 to 30% too narrow, by our tests."], "caution": "Some of these results are doubtful; see the notes after them.", "structure": {"cell": {"a": 4.841, "c": 22.792}, "sites": [["Rb", "3a", 0, 0, 0], ["K", "3b", 0, 0, 0.5], ["B", "6c", 0, 0, 0.2447], ["H", "6c", 0, 0, 0.1909], ["H", "18h", 0.1375, 0.8625, 0.2628]], "relaxed_in": "r²SCAN", "starting_structure": "a calculated one, made by putting other elements into a structure from the Materials Project or the Crystallography Open Database and relaxing it with the learned potential PET-OMat"}, "values": {"conductivity_W_per_m_K": null}, "ground_state": {"method": "r²SCAN", "program": "dft", "energy_above_hull_meV_per_atom": 1, "magnetic_order": "none"}, "notes_on_the_results": {"notes": ["The conductivity isn't settled, since the calculation gives its phonons a mean width of 45.7% of their frequencies, counting none as over 100%, which is too wide for the method, whose limit is 8%. That width may be the method's error, since the crystal has stiff bonds, with phonons up to 2396 cm⁻¹, and where such bonds swing, as in a molecular ion, this method can overstate four-phonon scattering. Without four-phonon scattering, whose calculated rates are unsure once they are so high, the mean width would be 5.0%. The fitted force constants give no imaginary phonon.", "The solution itself came to 2.60 W/(m K), as a mean over directions. That and the figures below may be far off, and count as no values. In our tests, crystals that were too anharmonic mostly came out at 0.4 to 0.9 times their measured conductivities, but CuI at 4 times. The force constants were fitted to the forces in 90 randomly displaced supercells, with Born charges found by perturbation theory with r²SCAN.", "By direction, the solution came to 2.48 W/(m K) in the plane of a and b, and 2.83 along c.", "The heat capacity is 2.13 MJ/(m³ K). In displacements as large as classical thermal motion's, the cubic forces are 28% of the harmonic ones. The strongest bonds set that figure, which says little of a loosely held atom. Over all the modes, most of which carry little heat, the phonons' widths are on average 45.7% of their frequencies, and would be 5.0% without four-phonon scattering. Four-phonon collisions make 40% of the scattering of those that carry the heat.", "Half of the heat is carried by phonons below 36 cm⁻¹, and nine tenths below 71, in a spectrum that reaches 2396 and whose widest gap runs from 1253 to 2345. Half is carried by free paths of over 8.5 nm, in modes that hold 0.61% of the heat capacity. Half is carried by phonons that are faster than 2.0 km/s, and half by those that live longer than 3.3 ps. These medians follow whichever modes still carry the heat, so more scattering can raise them.", "By frequency, 16% of the heat is carried below 20 cm⁻¹, and from there, in steps of 10 cm⁻¹, the shares are 18, 25, 14, 12, 5, 2, 2 and 2%, with 4% above 100. By branch, counted from the lowest at each wavevector, the first 6 carry 36, 24, 31, 2, 3 and 2%, and the other 30 together 2%.", "These are the 8 modes with the largest shares of the heat on this mesh of 729 wavevectors, each with its number of equivalent wavevectors, its frequency, speed and lifetime, and their joint share: branch 3 at q = (0, 0, 1/3), ×2, 17 cm⁻¹, 3.4 km/s, 54 ps, 9.5%; branch 1 at q = (1/9, 0, 1/3), ×6, 19 cm⁻¹, 2.1 km/s, 18 ps, 5.6%; branch 3 at q = (0, 1/9, 1/3), ×6, 38 cm⁻¹, 3.6 km/s, 4.8 ps, 4.5%; branch 2 at q = (1/9, 0, 1/3), ×6, 20 cm⁻¹, 1.9 km/s, 16 ps, 4.3%; branch 3 at q = (1/9, 0, 0), ×6, 36 cm⁻¹, 4.0 km/s, 2.5 ps, 3.5%; branch 1 at q = (1/9, 0, 2/3), ×6, 24 cm⁻¹, 1.9 km/s, 12 ps, 2.4%; branch 2 at q = (1/9, 0, 0), ×6, 24 cm⁻¹, 2.9 km/s, 3.2 ps, 2.4%; branch 1 at q = (1/9, 1/9, 1/3), ×12, 32 cm⁻¹, 2.0 km/s, 4.9 ps, 2.2%. The modes nearest Γ also stand for the longer waves that the mesh misses, so their shares, and those of the lowest frequencies, depend on the mesh. The four-phonon rates are sampled at random, so the lifetime and share of a mode that is scattered mostly that way can be far off.", "It would be 18% higher without four-phonon scattering, the same with one isotope of each element, and the same by relaxation times, which treat every collision as resisting the flow. Tunnelling between modes gives 80% of it, or 2.1 W/(m K), which is left out of the shares of the heat above. Our own correction for the longest sound waves, which phono3py's mesh samples poorly, gives 2% of the conductivity. In grains of 100 nm, whose walls scatter every phonon, it is 2.52 W/(m K), or 97% as much. That includes 2.1 W/(m K) of tunnelling, which was calculated again with the walls' scattering added to the modes' widths. Of the heat in those grains, tunnelling aside, half is carried below 39 cm⁻¹ and nine tenths below 79, and the lowest three branches carry 89%. With tunnelling, the conductivity within such a grain is 2.43 W/(m K) along a, 2.43 along b and 2.69 along c. Tunnelling isn't calculated again for the mean values without four-phonon scattering and with one isotope of each element, but is held at 2.1 W/(m K).", "By the fitted force constants, the lowest optical mode at Γ is 84 cm⁻¹, moving the atoms mostly perpendicular to c, with 59% of its kinetic energy on K and 38% on Rb; and the lowest mode of the waves that double the cell, at q = (0, 0, 3/2), is 50 cm⁻¹, moving the atoms mostly perpendicular to c, with 93% of its kinetic energy on Rb. A mode can be low because its atoms are heavy, so these shares needn't show which atom is held most loosely.", "At 600 K its phonons are strongly damped. Heat then also shifts their frequencies, which is left out, and can change the value by a third or more. The widths and the four-phonon share may be too high, and the conductivity too low, since the crystal has stiff bonds, with phonons up to 2396 cm⁻¹, and where such bonds swing, as in a molecular ion, this method can overstate four-phonon scattering. Hydrogen's zero-point motion is large, and its effect on the force constants is left out. In our test, r²SCAN gave LiH 1.5 times its measured conductivity, and NaH 3 times a pressed pellet's.", "A separate calculation of its harmonic spectrum, by frozen waves, found no imaginary mode at its own wavevectors."]}, "run_times": {"this_property": ["Drawing of randomly displaced supercells: 2 s on 4 vCPUs (AMD EPYC).", "r²SCAN single point, 60 runs: from 4 s (60 atoms, 8 k-points) to 18 s (36 atoms, 3×3×3 k-mesh) on 16 vCPUs, summing to 8.9 min.", "r²SCAN single point, 34 runs: from 7 s (36 atoms, 2×2×2 k-mesh) to 21 s (48 atoms, 2×2×2 k-mesh) on 4 vCPUs (Intel Xeon), summing to 7.7 min.", "r²SCAN DFPT permittivity and Born charges with their ground state (12 atoms, 64 k-points, further k-points of its own for the field's response): 5 s on 16 vCPUs (Intel Xeon).", "phono3py and FourPhonon, phonon Boltzmann transport with three-phonon scattering and randomly sampled four-phonon processes, after a fit of force constants to given forces (12 atoms, 729 three-phonon q-points): 3.2 min on 16 vCPUs (AMD EPYC).", "Together these used 3.8 vCPU-hours."]}}